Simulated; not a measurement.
{"material": "amorphous SiO₂/largely crystalline HfO₂ with an oxide layer of Ce", "family": "dipole layers between amorphous silica and largely crystalline hafnia", "design": {"dopant": "Ce", "codopant": null, "share": 50}, "added_cations_1e14_per_cm2": {"Ce": 7.26}, "method": "Learned potentials made this structure. NEP89 quenched the two films, and PET-MAD relaxed them, and then, with every mass set to 25 u, melted the middle of the stack at 5000 K, held it at 3200 K for 4.5 ps, cooled it to 1400 K in 9 ps and then to 100 K, and relaxed it. r²SCAN at 500 eV (PAW, Γ point, dipole correction) then relaxed it for up to 12 steps, towards 0.12 eV/Å. Atoms tagged 0 stayed where the potentials put them, and those tagged 2 moved as one body. The undoped stacks' and crystalline oxides' values were calculated beforehand in the DFT code, with the same PAW files. A threshold shift is the vacuum step of a blank, which is the same stack with a layer of HfO₂, less this stack's.", "check_against_measurements": "This method missed its check: for six elements, differences between mean shifts were 0.32 V off, where 0.25 was allowed and predicting no change gives 0.44. That supports a large change's direction, and not its size. The other quantities are unchecked. No measured shift was compared for Ce.", "limits": "There is no silicon channel, gate metal or fixed charge, and the layer was put at the interface by hand. The potentials have no explicit long-range electrostatics. PET-MAD's energies favour large dipoles more than r²SCAN's do, so it probably exaggerates differences between layers. The slab's free faces can set its gap. The melt's height is fixed by an assumed volume for each oxide, which the added thickness mostly repeats.", "note": "This is one small glass. Its step scatters from glass to glass by 0.6 to 1.2 V, depending on the layer, so only the mean of many is a prediction. A state's shares are as the DFT code divides it among the atoms, and another division would give other shares.", "zero_of_the_shifts": "The blank only adds HfO₂ to HfO₂, which should shift nothing, yet its vacuum step lies 0.26 ± 0.05 V from that of the stack with no layer, for an unknown cause. So the zero of these shifts is unsure by about that much, and those from the blank were mostly more negative than the measured ones.", "threshold_shift_of_all_cells_V": {"mean": -0.481, "standard_error": 0.057, "cells": 124, "mean_from_the_stack_with_no_layer": -0.22}, "r2SCAN": {"vacuum_step_hafnia_less_silica_eV": -0.931, "slab_gap_eV": 0.88, "highest_filled_state_shares": {"Si": 0.0, "O": 0.95, "Hf": 0.05, "Ce": 0.01}, "lowest_empty_state_shares": {"Si": 0.0, "O": 0.04, "Hf": 0.0, "Ce": 0.96}, "threshold_shift_V": -0.487, "largest_force_left_eV_per_angstrom": 1.488, "dopants": {"Ce": {"effective_coordination_number": 5.1, "oxygen_bond_angstrom": 2.222, "share_of_its_oxygens_on_Si": 0.57, "share_of_its_oxygens_on_Hf": 0.57}}, "Si_O_Si_bridges": 37, "oxygens_on_one_Si": 23, "O_O_bonds": 0}, "structure_from_the_learned_potentials": {"cell_angstrom": [10.5, 10.5, 30.0], "elements": "Si O O Si Si Si Si O O Si Si O Si O O O O O O Si O O Si O O O O Si O Si O Si O O O O O O Si O O O Si O Si O Si Si O Si O Si Si O O Si O O O O O O O Si O Si O O O O O O O O O Hf Hf Hf O O O Hf O Hf O Hf O Hf Hf Hf O O O Hf O O Hf Hf O O Hf Hf O O O Hf O O Hf O O Hf O O O O O Hf Hf O O Hf O O Hf O O Hf Hf O O O O O O O O O O O Hf O O O Ce Ce Ce O O O O Ce O O O O O Ce Ce Ce O O Ce O O O O O", "tags": "000110000011010101110110011001011111011101001111100011011110010010101010121212222212222122112112112121211122111211212122112212222111211211211122111111111111111111111111", "positions_angstrom": [[0.76, 0.581, 6.132], [4.452, 4.374, 8.298], [8.65, 3.185, 7.021], [7.381, 2.35, 15.127], [9.8, 3.47, 10.525], [4.683, 7.5, 6.831], [5.706, 1.906, 6.224], [0.191, 9.733, 6.838], [2.17, 0.05, 5.479], [8.631, 1.666, 6.432], [4.745, 3.366, 11.949], [4.806, 6.711, 10.428], [9.533, 9.768, 7.981], [8.83, 2.8, 15.951], [4.379, 6.017, 6.218], [2.912, 1.163, 15.934], [1.183, 1.844, 7.057], [10.329, 0.102, 12.12], [8.379, 3.443, 11.357], [9.166, 6.574, 14.016], [5.341, 3.475, 5.96], [5.428, 9.944, 9.676], [5.04, 3.099, 16.918], [3.704, 10.429, 7.734], [3.813, 7.754, 8.187], [3.107, 8.657, 10.463], [10.207, 1.964, 10.128], [9.352, 4.511, 7.625], [2.787, 3.875, 6.321], [0.49, 9.345, 15.617], [4.206, 8.718, 5.841], [7.454, 2.177, 11.833], [9.978, 9.953, 9.539], [8.104, 0.809, 11.166], [7.675, 6.347, 13.393], [6.725, 9.354, 13.179], [7.197, 1.58, 5.682], [5.931, 2.368, 11.361], [3.204, 4.389, 9.4], [3.924, 2.567, 13.094], [8.646, 0.603, 7.674], [3.731, 3.754, 10.756], [1.56, 3.396, 7.268], [2.054, 3.38, 8.814], [3.512, 7.264, 9.678], [0.668, 2.218, 17.096], [0.955, 4.546, 12.884], [4.1, 9.956, 10.706], [0.48, 4.082, 11.419], [7.62, 7.162, 7.98], [9.89, 1.242, 5.439], [4.726, 0.668, 8.764], [5.156, 9.088, 13.429], [4.312, 10.027, 12.316], [8.622, 8.436, 7.977], [9.71, 0.54, 10.711], [7.336, 6.806, 9.548], [3.675, 0.932, 10.057], [10.298, 8.591, 20.954], [9.582, 4.357, 9.221], [0.354, 4.46, 6.989], [7.948, 0.697, 15.43], [4.675, 0.869, 5.504], [4.265, 4.461, 6.673], [9.562, 8.062, 13.571], [3.661, 10.243, 6.109], [2.582, 5.912, 9.569], [8.454, 5.859, 7.396], [10.225, 5.424, 13.529], [5.608, 1.663, 7.841], [4.32, 2.172, 18.086], [6.298, 7.531, 7.093], [3.337, 9.901, 18.35], [6.641, 1.582, 24.559], [5.134, 8.516, 20.876], [5.203, 1.581, 23.033], [6.24, 10.118, 20.183], [10.459, 5.076, 23.029], [6.315, 10.33, 22.746], [9.086, 5.075, 24.497], [3.79, 6.836, 22.554], [10.453, 1.58, 23.03], [9.425, 3.449, 19.005], [5.201, 8.582, 23.039], [3.788, 10.334, 22.551], [7.788, 10.329, 24.131], [9.048, 3.321, 22.546], [6.438, 5.33, 19.224], [7.791, 6.829, 24.132], [7.792, 3.326, 24.129], [6.261, 9.621, 18.243], [5.098, 5.212, 20.877], [3.83, 8.586, 24.511], [3.896, 6.894, 20.424], [0.047, 5.336, 20.792], [9.041, 6.831, 22.547], [1.349, 8.664, 18.824], [9.534, 10.435, 20.308], [1.389, 8.581, 24.558], [1.499, 8.461, 14.776], [2.538, 6.831, 24.136], [8.289, 3.034, 20.546], [6.324, 3.329, 22.738], [10.095, 1.781, 20.959], [7.91, 5.195, 20.633], [0.784, 3.979, 19.507], [1.075, 3.328, 22.738], [6.647, 5.077, 24.559], [2.266, 1.096, 17.984], [2.211, 7.748, 20.288], [8.986, 6.095, 15.583], [2.54, 3.328, 24.132], [6.742, 7.825, 16.382], [7.932, 8.87, 20.1], [1.068, 6.83, 22.745], [6.024, 4.4, 17.387], [1.066, 10.332, 22.745], [9.129, 6.916, 20.324], [2.536, 10.332, 24.135], [9.082, 8.581, 24.502], [1.074, 3.304, 13.952], [8.126, 8.568, 17.764], [3.831, 1.581, 24.508], [3.797, 3.327, 22.55], [9.631, 0.949, 16.65], [6.316, 6.832, 22.748], [1.395, 5.078, 24.558], [10.452, 8.581, 23.031], [5.208, 5.078, 23.034], [2.902, 5.031, 19.403], [4.858, 6.69, 18.616], [10.013, 7.806, 18.552], [9.038, 10.331, 22.544], [2.499, 7.579, 17.474], [5.061, 1.278, 20.869], [6.642, 8.58, 24.561], [2.132, 2.448, 19.561], [7.565, 1.941, 13.443], [1.389, 1.584, 24.56], [0.929, 0.06, 19.379], [2.965, 5.609, 17.335], [4.92, 7.497, 13.103], [3.835, 5.08, 24.503], [9.082, 1.576, 24.504], [6.499, 6.39, 11.496], [4.6, 8.666, 17.067], [4.214, 3.069, 20.171], [0.963, 4.965, 17.798], [6.986, 3.983, 14.788], [1.024, 9.981, 17.015], [7.791, 6.72, 18.642], [2.899, 6.926, 14.192], [7.693, 1.04, 20.431], [3.772, 3.949, 16.366], [5.964, 2.121, 15.999], [1.787, 5.617, 15.559], [8.932, 0.019, 18.257], [0.03, 4.318, 15.958], [2.457, 1.422, 14.093], [8.696, 10.063, 13.595], [4.32, 6.576, 15.86], [2.25, 5.484, 12.764], [6.536, 5.832, 15.442], [6.431, 3.324, 19.673], [0.186, 0.304, 14.832], [5.513, 4.711, 12.412], [9.415, 9.056, 16.053], [4.433, 9.354, 14.851]]}, "structure_after_r2SCAN": {"cell_angstrom": [10.5, 10.5, 30.0], "elements": "Si O O Si Si Si Si O O Si Si O Si O O O O O O Si O O Si O O O O Si O Si O Si O O O O O O Si O O O Si O Si O Si Si O Si O Si Si O O Si O O O O O O O Si O Si O O O O O O O O O Hf Hf Hf O O O Hf O Hf O Hf O Hf Hf Hf O O O Hf O O Hf Hf O O Hf Hf O O O Hf O O Hf O O Hf O O O O O Hf Hf O O Hf O O Hf O O Hf Hf O O O O O O O O O O O Hf O O O Ce Ce Ce O O O O Ce O O O O O Ce Ce Ce O O Ce O O O O O", "tags": "000110000011010101110110011001011111011101001111100011011110010010101010121212222212222122112112112121211122111211212122112212222111211211211122111111111111111111111111", "positions_angstrom": [[0.76, 0.581, 6.132], [4.452, 4.374, 8.298], [8.65, 3.185, 7.021], [7.96, 2.324, 15.087], [9.96, 3.465, 10.49], [4.683, 7.5, 6.831], [5.706, 1.906, 6.224], [0.191, 9.733, 6.838], [2.17, 0.05, 5.479], [8.631, 1.666, 6.432], [4.899, 3.436, 11.99], [4.988, 6.62, 10.311], [9.533, 9.768, 7.981], [9.412, 2.756, 15.974], [4.379, 6.017, 6.218], [3.755, 0.932, 16.076], [1.183, 1.844, 7.057], [10.427, 0.159, 12.026], [8.611, 3.447, 11.424], [9.531, 6.59, 13.911], [5.341, 3.475, 5.96], [5.518, 9.949, 9.602], [5.503, 2.966, 16.773], [3.704, 10.429, 7.734], [3.813, 7.754, 8.187], [3.313, 8.605, 10.544], [10.318, 1.968, 10.01], [9.352, 4.511, 7.625], [2.787, 3.875, 6.321], [1.106, 9.297, 15.449], [4.206, 8.718, 5.841], [7.669, 2.186, 11.854], [10.032, 9.934, 9.513], [8.204, 0.881, 11.042], [7.991, 6.39, 13.407], [7.086, 9.266, 13.035], [7.197, 1.58, 5.682], [6.136, 2.462, 11.495], [3.243, 4.356, 9.43], [4.109, 2.663, 13.17], [8.646, 0.603, 7.674], [3.914, 3.715, 10.739], [1.56, 3.396, 7.268], [2.054, 3.38, 8.814], [3.644, 7.221, 9.695], [1.5, 2.109, 16.666], [1.219, 4.534, 12.767], [4.267, 9.941, 10.715], [0.718, 4.017, 11.329], [7.62, 7.162, 7.98], [9.89, 1.242, 5.439], [4.726, 0.668, 8.764], [5.523, 9.097, 13.295], [4.675, 10.072, 12.281], [8.622, 8.436, 7.977], [9.788, 0.576, 10.62], [7.449, 6.817, 9.557], [3.742, 0.9, 10.097], [11.074, 8.571, 20.761], [9.582, 4.357, 9.221], [0.354, 4.46, 6.989], [8.558, 0.691, 15.416], [4.675, 0.869, 5.504], [4.265, 4.461, 6.673], [9.936, 8.065, 13.462], [3.661, 10.243, 6.109], [2.669, 5.894, 9.647], [8.454, 5.859, 7.396], [10.525, 5.455, 13.362], [5.608, 1.663, 7.841], [4.994, 2.053, 18.036], [6.298, 7.531, 7.093], [3.995, 9.741, 18.36], [7.438, 1.593, 24.405], [5.894, 8.542, 20.73], [6.0, 1.592, 22.879], [6.991, 10.149, 20.057], [11.256, 5.087, 22.875], [7.112, 10.341, 22.592], [9.883, 5.086, 24.343], [4.587, 6.847, 22.4], [11.25, 1.592, 22.876], [10.174, 3.403, 18.789], [5.998, 8.593, 22.885], [4.585, 10.345, 22.397], [8.586, 10.34, 23.977], [9.845, 3.332, 22.392], [7.121, 5.303, 19.094], [8.588, 6.84, 23.977], [8.589, 3.337, 23.975], [6.947, 9.629, 18.133], [5.849, 5.238, 20.721], [4.627, 8.597, 24.357], [4.684, 6.944, 20.294], [0.771, 5.283, 20.666], [9.838, 6.842, 22.392], [2.019, 8.55, 18.698], [10.281, 10.438, 20.183], [2.186, 8.592, 24.404], [1.958, 8.264, 14.606], [3.336, 6.842, 23.982], [9.037, 3.05, 20.392], [7.121, 3.34, 22.584], [10.9, 1.841, 20.757], [8.639, 5.184, 20.471], [1.499, 3.854, 19.485], [1.872, 3.34, 22.584], [7.444, 5.088, 24.405], [2.998, 0.962, 17.956], [2.913, 7.54, 20.081], [9.5, 6.177, 15.512], [3.337, 3.34, 23.978], [7.328, 7.874, 16.262], [8.675, 8.85, 19.965], [1.865, 6.842, 22.591], [6.298, 4.375, 17.284], [1.863, 10.343, 22.591], [9.832, 6.912, 20.18], [3.333, 10.343, 23.981], [9.879, 8.592, 24.347], [1.312, 3.363, 13.919], [8.771, 8.559, 17.648], [4.628, 1.592, 24.353], [4.594, 3.338, 22.396], [10.304, 0.909, 16.52], [7.113, 6.843, 22.593], [2.192, 5.089, 24.404], [11.25, 8.592, 22.877], [6.005, 5.089, 22.88], [3.69, 4.88, 19.222], [5.585, 6.723, 18.465], [10.683, 7.717, 18.383], [9.835, 10.342, 22.39], [3.156, 7.436, 17.314], [5.858, 1.284, 20.734], [7.439, 8.591, 24.407], [2.865, 2.352, 19.474], [7.919, 1.842, 13.428], [2.186, 1.595, 24.406], [1.614, -0.015, 19.216], [3.606, 5.469, 17.199], [5.149, 7.576, 12.853], [4.632, 5.091, 24.349], [9.879, 1.587, 24.35], [6.664, 6.431, 11.478], [5.242, 8.631, 16.956], [4.941, 3.06, 20.053], [1.673, 4.808, 17.732], [7.686, 3.967, 14.74], [1.725, 9.843, 16.85], [8.446, 6.688, 18.471], [3.396, 6.753, 14.052], [8.474, 1.054, 20.305], [4.134, 3.616, 16.126], [6.512, 2.091, 15.856], [2.305, 5.481, 15.468], [9.642, -0.008, 18.139], [0.487, 4.408, 15.961], [2.866, 1.788, 14.614], [9.079, 10.011, 13.575], [4.909, 6.367, 15.686], [2.552, 5.416, 12.635], [7.071, 5.779, 15.454], [7.208, 3.312, 19.472], [0.834, 0.26, 14.68], [5.602, 4.809, 12.494], [10.016, 9.097, 15.921], [5.0, 9.22, 14.79]]}, "run_times": ["melt and quench of 2 cells with the learned potential PET-MAD, 64 runs (168 atoms): 2,114 to 5,692 s each on 4 vCPUs (AMD EPYC, Intel Xeon).", "r²SCAN relaxation, 128 runs (168 atoms): 595 to 18,327 s each on 16 vCPUs (AMD EPYC, Intel Xeon).", "HSE06 single point, 4 runs (168 atoms): 548 to 1,435 s each on 16 vCPUs (AMD EPYC, Intel Xeon)."]}